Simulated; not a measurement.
{"property": "formation energy and charge levels of a defect in a 2D semiconductor or insulator", "host": "monolayer InSe (GaSe type)", "formula": "InSe", "defect": "Ta on a site of Se", "symbol": "Ta_Se", "series": ["Atoms on a site of Se, in monolayer InSe, with what is put in changing", "Monolayers with Ta on the site of an anion, with the host changing"], "method": "Plane-wave PAW DFT in our DFT code, on a free-standing monolayer that repeats only in its plane, with no symmetry and no vibrations. r²SCAN+rVV10 made 105 rough relaxations in a cell of 36 sites at one k-point, from different sites, remade bonds, random moves and net spins, and from the lowest neutral shapes among 120 relaxations in a learned potential. The search had no starts from the learned potential PET-MAD. In 3,051 other cases its starts gave a neutral form over 0.1 eV (4% of a typical gap) below the other first starts' in 1.0%, and such a form of another defect in 2.4%. That test covered only neutral states. r²SCAN+rVV10 relaxed the lowest few at each charge in the main cell of 144 sites at Γ, and HSE06, which has no dispersion here, relaxed the lowest few of those, and each charge's shape at the next. r²SCAN+rVV10 also tried HSE06's lowest. rev-vdW-DF2 relaxed only r²SCAN+rVV10's lowest, or failing that HSE06's. Each of these three functionals has its own lattice, which is held. Forces were brought under 0.025 eV/Å. The charges from −2 to +2 were tried. The screened hybrid is a single point on HSE06's structure. It is r²SCAN with a share of exact exchange that follows the sheet's calculated screening, from 14% at short range to 100% at long range. Spin–orbit coupling is only in the values that name it, which are single points with any moment along the normal. Each listed charge's lowest state in the main cell was tested by our DFT code's search for lower electronic states. A charged cell is corrected to a lone defect by our own form of the dielectric-slab correction (after Komsa and others, Phys. Rev. X 4, 031044), with r²SCAN+rVV10's static polarisabilities and the far atoms' potentials.", "lab_check_and_known_error": "This kind missed its lab check for levels, sites and ionisation energies, and passed it for the type of doping. The levels were measured by tunnelling in Mo and W dichalcogenides on substrates, while these sheets are free, and are themselves uncertain by 0.1 to 0.35 eV. With spin–orbit shifts added, HSE06's one-electron levels missed 21 measured depths by 0.30 eV on average (14% of the gap, against a mark of 10%), mostly by being shallower, and ordered 87% of clearly different pairs rightly. Its charge transition levels missed 12 by 0.29 eV (15%), the screened hybrid's by 0.27 (14%), and both ordered only 55% rightly. HSE06 had the measured type of doping in 24 of 26 cases, and the site, shape or spin in 10 of 14, some of them measured on thicker crystals, and two hosts' ionisation energies missed by 3% on average. Before doubtful measurements were set aside those were 25 of 29, 10 of 15 and, for three hosts, 6%. No formation energy was checked against a measurement. In r²SCAN+rVV10, and mostly in Mo and W dichalcogenides, a cell about twice as large moved formation energies and levels by 0.02 eV on average (under 1% of the mean energy or gap), though a shallow carrier's can move by 0.2. In that functional VASP repeated 49 formation energies to 0.02 eV on average (0.7% of their mean size), and 99 levels to under 0.01 eV (0.3% of the gap). In 59 cases from across this kind, a search with three times the starts found an HSE06 state that was over 0.1 eV lower (4% of a typical gap) at 10 of 195 charges, by up to 0.85 eV, though at none in a Mo or W dichalcogenide.", "definitions": "A defect counts as named while its guests stay near their sites and no other atom leaves its own by most of a bond. Other defects of the same atoms, such as swaps, weren't searched in full. Charge transition levels are thermodynamic, between the lowest shapes and spins found at each charge, and include the weakly screened energy of charging a sheet in vacuum. Of the band gaps, only the screened hybrid's and G₀W₀'s have that energy too, so a level just beyond another method's edge (a negative depth) can be inside a free sheet's gap. The screened hybrid's depths can be a few tenths of an eV too large, as its gap is mostly wider than G₀W₀'s and lacks spin–orbit coupling. A substrate or a dielectric would narrow the gap, and make donors and acceptors shallower. A carrier spreads over the cell if its mean weight on the outer half of the atoms is over 60% of that on all. A charge that is only such a carrier isn't counted, and a method that doesn't hold a charge has no value for its levels. A defect that is positive at mid-gap acts as a donor, and one that is negative as an acceptor, while a neutral one may still be a deep trap. There two charges are given where a level lies within 0.1 eV, and a neutral defect's spread carrier counts as given up. The screening length is 2π times the in-plane polarisability. One-electron levels are Kohn–Sham eigenvalues above that method's valence band, aligned by the far atoms with no charge correction. They're among the ten bands on either side of the last filled one, less those that spread over the cell. Without spin or spin–orbit coupling each holds two electrons. HSE06's solid reservoirs have r²SCAN+rVV10's cells, which are scaled to its own minimum unless they hold layers, chains or molecules. In a limit that is rich in one of the host's elements, the monolayer sets the other's, and no further compound is considered. A method in which the monolayer is unstable against its elements has no such limits. Heights count from the bent sheet, and nearest atoms are in Å from the defect's middle, with z along the normal. Moments are Hirshfeld's. A small v is a vacancy.", "notes": ["In HSE06 and r²SCAN+rVV10 neutral Ta_Se is metastable, since the same atoms are lower as another defect, which is described at the end. No barrier between them was calculated, and no other neutral value is of that form.", "At the charge +1 the atoms ended as another defect than HSE06's, or didn't settle, in rev-vdW-DF2, so those values are left out.", "At the charge -1 the atoms ended as another defect than HSE06's, or didn't settle, in rev-vdW-DF2, so those values are left out.", "At the charge -2, HSE06 didn't hold a further electron at the defect.", "In HSE06 the charge -1 is stable over less than 0.15 eV, which is within the method's error."], "host_values": {"lattice_constants_Å": {"HSE06": [4.039], "r²SCAN+rVV10": [4.007], "rev-vdW-DF2": [4.049]}, "bonds_in_HSE06_Å": {"In–Se": [2.65], "In–In": [2.8]}, "band_gap_eV": {"HSE06": 2.27, "screened hybrid": 3.18, "r²SCAN+rVV10": 2.07, "rev-vdW-DF2": 1.46, "r²SCAN+rVV10 with spin–orbit coupling": 2.05, "G₀W₀ from r²SCAN, on HSE06's structure": 3.02}, "valence_band_from_the_vacuum_eV": {"HSE06": -6.43, "screened hybrid": -6.95, "r²SCAN+rVV10": -6.27, "rev-vdW-DF2": -6.16, "r²SCAN+rVV10 with spin–orbit coupling": -6.24}, "static_screening_length_in_r²SCAN+rVV10_Å": 40.1, "carriers_trapped_by_the_perfect_sheet": {"about": "In the same cells and methods, the sheet with no defect was searched for a pair of holes or of electrons that traps itself, from joined atoms and broken bonds, and in HSE06 for a single carrier, from a few distortions. A positive depth means that they are lower trapped than in the band, and a negative one that the state is metastable. No barrier to trapping was calculated, and none of this was checked against a measurement.", "states": [{"carriers": "a hole", "structure_in_HSE06": "No bond is made or broken. The largest moment is 0.09 μB, on Se.", "transition": "(+1/0)", "above_the_valence_band_eV": {"HSE06": -0.24, "screened hybrid": 0.2}}, {"carriers": "two holes", "structure_in_HSE06": "One In lies 1.09 Å outwards from a site of In, with 3 Se at 2.52 Å. One In lies 1.09 Å outwards from a site of In, with 3 Se at 2.52 Å. Those two sites are 2.80 Å apart, one above the other.", "transition": "(+2/0)", "above_the_valence_band_eV": {"HSE06": -0.41, "screened hybrid": -0.05, "r²SCAN+rVV10": -0.74}}]}, "formation_energy_eV_per_formula_unit": {"HSE06": -1.29, "r²SCAN+rVV10": -1.2, "rev-vdW-DF2": -0.89}}, "formation_energy_when_neutral_eV": {"caution": "Some of these results are doubtful; see the notes after them.", "from bcc Ta and solid Se (P3_121)": {"HSE06": 6.28, "r²SCAN+rVV10": 6.34, "rev-vdW-DF2": 5.84}, "on the two limits": "They are lower bounds, since a guest's own compounds with the host's elements may form first, which can raise them by several eV.", "In-rich, with Ta from bcc Ta": {"HSE06": 4.99, "r²SCAN+rVV10": 5.14, "rev-vdW-DF2": 4.96}, "Se-rich, with Ta from bcc Ta": {"HSE06": 6.28, "r²SCAN+rVV10": 6.34, "rev-vdW-DF2": 5.84}, "notes_on_the_results": {"caution": ["At the charge 0 the same atoms were 1.9 eV lower as another defect, in HSE06, which isn't counted."]}}, "charge_with_the_Fermi_level_at_mid_gap": {"HSE06": "0", "screened hybrid": "0", "r²SCAN+rVV10": "0"}, "charges_stable_within_the_gap": {"HSE06": [1, 0, -1], "screened hybrid": [1, 0, -1]}, "charge_transition_levels": [{"transition": "(+2/+1)", "caution": "Some of these results are doubtful; see the notes after them.", "from_the_vacuum_eV": {"HSE06": -6.96, "screened hybrid": -7.19, "r²SCAN+rVV10": -6.93, "r²SCAN+rVV10 with spin–orbit coupling": -6.92}, "above_the_valence_band_eV": {"HSE06": -0.52, "screened hybrid": -0.24, "r²SCAN+rVV10": -0.66, "r²SCAN+rVV10 with spin–orbit coupling": -0.68}, "below_the_conduction_band_eV": {"HSE06": 2.79, "screened hybrid": 3.42, "r²SCAN+rVV10": 2.73, "r²SCAN+rVV10 with spin–orbit coupling": 2.73}, "notes_on_the_results": {"caution": ["In HSE06 and the screened hybrid the perfect sheet's own level for trapped holes is deeper than this one or within 0.2 eV of it, so in this step the defect holds them little better, if at all. At the charge +2 the same atoms were 0.3 eV lower as another defect, in HSE06, which isn't counted."]}}, {"transition": "(+1/0)", "caution": "Some of these results are doubtful; see the notes after them.", "from_the_vacuum_eV": {"HSE06": -5.5, "screened hybrid": -5.55, "r²SCAN+rVV10": -5.55, "r²SCAN+rVV10 with spin–orbit coupling": -5.53}, "above_the_valence_band_eV": {"HSE06": 0.93, "screened hybrid": 1.4, "r²SCAN+rVV10": 0.72, "r²SCAN+rVV10 with spin–orbit coupling": 0.71}, "below_the_conduction_band_eV": {"HSE06": 1.34, "screened hybrid": 1.78, "r²SCAN+rVV10": 1.35, "r²SCAN+rVV10 with spin–orbit coupling": 1.34}, "notes_on_the_results": {"caution": ["At the charge 0 the same atoms were 1.9 eV lower as another defect, in HSE06, which isn't counted."]}}, {"transition": "(0/-1)", "caution": "Some of these results are doubtful; see the notes after them.", "from_the_vacuum_eV": {"HSE06": -4.2, "screened hybrid": -4.25, "r²SCAN+rVV10": -4.2, "r²SCAN+rVV10 with spin–orbit coupling": -4.19}, "above_the_valence_band_eV": {"HSE06": 2.24, "screened hybrid": 2.69, "r²SCAN+rVV10": 2.07, "r²SCAN+rVV10 with spin–orbit coupling": 2.05}, "below_the_conduction_band_eV": {"HSE06": 0.03, "screened hybrid": 0.49, "r²SCAN+rVV10": 0.0, "r²SCAN+rVV10 with spin–orbit coupling": 0.0}, "notes_on_the_results": {"caution": ["At the charge 0 the same atoms were 1.9 eV lower as another defect, in HSE06, which isn't counted. At the charge -1 the same atoms were 0.7 eV lower as another defect, in r²SCAN+rVV10's rough search, which isn't counted."]}}], "agreement_of_the_methods": "HSE06, r²SCAN+rVV10 and rev-vdW-DF2 agree on the sign of the formation energy from the elements, and span 0.50 eV, or 8% of the largest. HSE06, screened hybrid and r²SCAN+rVV10 agree on its charge at mid-gap. From the vacuum, the 3 functionals' (+2/+1) levels span 0.26 eV, or 11% of HSE06's gap. From the vacuum, the 3 functionals' (+1/0) levels span 0.05 eV, or 2% of HSE06's gap. From the vacuum, the 3 functionals' (0/-1) levels span 0.05 eV, or 2% of HSE06's gap.", "states": [{"charge": 2, "method": "HSE06", "net_spin_μB": 1, "structure": "One In lies 1.03 Å inwards and 0.62 Å sideways from a site of In, with 1 Ta at 2.65 Å and 3 In at 2.74 and 3.30 (×2) Å. From it, that site's other neighbours are 2 Se at 3.41 Å. One Ta lies 0.37 Å beyond the sheet's outer plane of atoms, with 2 Se at 2.42 Å and 3 In at 2.65, 3.29 and 3.31 Å. A site of Se is empty, and around it In–In is 3.38 Å, against 4.04 Å in the perfect sheet. Those two sites are 2.65 Å apart. The sheet bends by 0.3 Å across the cell.", "largest_moments_μB": ["Ta 0.43", "In 0.08", "In 0.08"], "Bader_charges_e": ["In +0.28", "Ta +1.06"], "one_electron_levels_in_the_gap_eV": {"HSE06": ["0.16: up, filled, 40% on Se, 38% on In, 22% on Ta", "1.29: up, empty, 52% on Ta, 26% on Se, 22% on In", "1.63: up, empty, 45% on Ta, 28% on In, 26% on Se", "1.82: up, empty, 50% on Ta, 29% on Se, 21% on In", "2.10: up, empty, 46% on In, 38% on Se, 16% on Ta", "2.26: up, empty, 45% on In, 44% on Se, 11% on Ta", "0.07: down, filled, 58% on Se, 36% on In, 5% on Ta", "0.99: down, empty, 47% on In, 29% on Se, 23% on Ta", "1.42: down, empty, 51% on Ta, 25% on Se, 24% on In", "1.71: down, empty, 42% on Ta, 31% on In, 27% on Se", "2.08: down, empty, 48% on Ta, 30% on Se, 22% on In", "2.15: down, empty, 45% on In, 44% on Se, 10% on Ta"], "r²SCAN+rVV10 with spin–orbit coupling": ["0.12: filled", "0.64: empty", "0.82: empty", "0.95: empty", "1.24: empty", "1.30: empty", "1.42: empty", "1.62: empty", "1.81: empty", "1.85: empty", "1.92: empty", "1.96: empty", "2.01 (×2): empty"]}, "charge_correction_eV": 2.79, "nearest_atoms": ["In 0.00 -0.29 0.11", "Ta 0.00 -0.21 2.76", "In 1.69 2.25 1.37", "In -1.69 2.26 1.36", "Se -1.84 -1.77 2.57", "Se 1.84 -1.77 2.57", "In 0.00 -0.82 -2.58", "In 1.90 2.51 -1.56", "In -1.90 2.51 -1.57", "Se -1.95 4.68 2.47", "Se 1.95 4.68 2.47", "Se 0.00 1.67 -3.30", "Se 3.96 1.42 2.51", "Se -3.96 1.42 2.50", "In -2.00 -4.42 1.23", "In 2.00 -4.43 1.23", "In -4.10 -0.85 1.21"]}, {"charge": 1, "method": "HSE06", "net_spin_μB": 2, "structure": "One Ta lies 0.27 Å beyond the sheet's outer plane of atoms, with 2 Se at 2.56 Å and 4 In at 2.82 (×2), 3.43 and 3.46 Å. A site of Se is empty, and around it In–In is 3.26 (×2) and 4.17 Å, against 4.04 Å in the perfect sheet. Of the host's atoms, these have drawn together: In–In from 4.04 to 3.26 Å (×2). The sheet bends by 0.2 Å across the cell.", "largest_moments_μB": ["Ta 1.63", "In 0.07"], "Bader_charges_e": ["Ta +0.93"], "one_electron_levels_in_the_gap_eV": {"HSE06": ["0.03: up, filled, 50% on Se, 36% on In, 14% on Ta", "0.14: up, filled, 53% on Se, 33% on In, 14% on Ta", "0.25: up, filled, 45% on Ta, 30% on Se, 25% on In", "2.08: up, empty, 49% on Ta, 27% on In, 25% on Se", "2.12: up, empty, 43% on Ta, 33% on Se, 24% on In", "2.20: up, empty, 47% on In, 37% on Se, 17% on Ta", "0.16: down, filled, 57% on Se, 38% on In", "0.31: down, filled, 44% on In, 32% on Se, 24% on Ta", "1.71: down, empty, 44% on In, 28% on Se, 28% on Ta"], "r²SCAN+rVV10 with spin–orbit coupling": ["0.14: filled", "0.17: filled", "0.27: filled", "0.34: filled", "1.29: empty", "1.58: empty", "1.67: empty", "1.89: empty", "1.97 (×2): empty", "2.03: empty"]}, "charge_correction_eV": 0.7, "nearest_atoms": ["Ta 0.00 0.77 2.75", "In 0.00 -2.44 1.53", "Se -1.89 2.49 2.61", "Se 1.89 2.49 2.61", "In -2.09 0.01 1.01", "In 2.09 0.01 1.01", "In 0.00 3.90 1.27", "Se 1.95 -4.04 2.57", "Se -1.95 -4.04 2.57", "Se 4.09 -0.75 2.53", "Se -4.09 -0.75 2.53"], "next_states_found": [{"higher_by_eV": {"HSE06": 0.25}, "net_spin_μB": 0, "structure": "One In lies 1.04 Å inwards and 0.61 Å sideways from a site of In, with 1 Ta at 2.64 Å and 3 In at 2.73 and 3.26 (×2) Å. From it, that site's other neighbours are 2 Se at 3.37 Å. One Ta lies 0.34 Å beyond the sheet's outer plane of atoms, with 2 Se at 2.47 Å and 3 In at 2.64 and 3.08 (×2) Å. A site of Se is empty, and around it In–In is 3.43 Å, against 4.04 Å in the perfect sheet. Those two sites are 2.64 Å apart. The sheet bends by 0.2 Å across the cell."}]}, {"charge": 0, "method": "HSE06", "net_spin_μB": 1, "structure": "One Ta lies 0.29 Å outwards and 1.39 Å sideways from a site of Se, with 2 Se at 2.63 Å and 4 In at 2.76 (×2), 3.06 and 3.60 Å. Around a taken site of Se, In–In has closed from 4.04 to 3.31 Å (×2). The sheet bends by 0.2 Å across the cell.", "largest_moments_μB": ["Ta 0.99"], "Bader_charges_e": ["Ta +0.88"], "one_electron_levels_in_the_gap_eV": {"HSE06": ["0.08: up, filled, 66% on Se, 34% on In", "0.22: up, filled, 45% on Se, 30% on Ta, 25% on In", "0.27: up, filled, 40% on In, 31% on Se, 28% on Ta", "0.46: up, filled, 36% on In, 33% on Ta, 30% on Se", "0.57: up, filled, 47% on Ta, 28% on Se, 25% on In", "0.08: down, filled, 66% on Se, 34% on In", "0.34: down, filled, 55% on Se, 40% on In", "0.42: down, filled, 43% on In, 30% on Se, 27% on Ta", "0.80: down, filled, 40% on In, 33% on Ta, 27% on Se"], "r²SCAN+rVV10 with spin–orbit coupling": ["0.09 (×2): filled", "0.23: filled", "0.27: filled", "0.33: filled", "0.41: filled", "0.52: filled", "0.66: filled", "0.81: filled", "1.88: empty", "1.95: empty", "2.00 (×2): empty"]}, "nearest_atoms": ["Ta 0.00 0.70 2.76", "In 0.00 -2.23 1.86", "Se -1.81 2.60 2.66", "Se 1.82 2.60 2.66", "In -2.01 0.22 0.92", "In 2.01 0.22 0.92", "In 0.00 3.97 1.27", "Se -1.99 -4.02 2.63", "Se 1.99 -4.02 2.63", "Se 4.01 -0.64 2.48", "Se -4.01 -0.64 2.48"], "next_states_found": [{"higher_by_eV": {"HSE06": 0.09}, "net_spin_μB": 1, "structure": "One Ta lies 0.41 Å beyond the sheet's outer plane of atoms, with 2 Se at 2.54 Å and 3 In at 2.62 and 3.04 (×2) Å. A site of Se is empty, and around it In–In is 3.31 (×2) and 3.34 Å, against 4.04 Å in the perfect sheet. Of the host's atoms, these have drawn apart: In–Se from 2.65 to 3.42 Å (×2). The sheet bends by 0.3 Å across the cell."}, {"higher_by_eV": {"HSE06": 0.34}, "net_spin_μB": 3, "structure": "One Ta lies 0.09 Å beyond the sheet's outer plane of atoms, in a hollow, with 2 Se at 2.63 and 2.66 Å and 4 In at 2.75, 2.82, 3.16 and 3.39 Å. A site of Se is empty, and around it In–In is 3.13, 3.32 and 4.39 Å, against 4.04 Å in the perfect sheet. Of the host's atoms, these have drawn together: In–In from 4.04 to 3.13 Å. Of the host's atoms, these have drawn apart: In–Se from 2.65 to 3.20 Å. The sheet bends by 0.2 Å across the cell."}]}, {"charge": -1, "method": "HSE06", "net_spin_μB": 2, "structure": "One In lies 0.76 Å outwards and 0.89 Å sideways from a site of In, with 2 Se at 2.83 Å, 1 Ta at 2.99 Å and 3 In at 3.14, 3.23 and 3.32 Å. One Ta lies 0.23 Å beyond the sheet's outer plane of atoms, in a hollow, with 2 Se at 2.69 Å and 4 In at 2.71, 2.77, 2.99 and 3.48 Å. A site of Se is empty, and around it In–In is 3.95 Å, against 4.04 Å in the perfect sheet. Those two sites are 2.65 Å apart. Of the host's atoms, these have drawn apart: In–Se from 2.65 to 3.38 Å. The sheet bends by 0.2 Å across the cell.", "largest_moments_μB": ["Ta 1.68", "Se 0.08", "In 0.05"], "Bader_charges_e": ["In +0.43", "Ta +0.81"], "one_electron_levels_in_the_gap_eV": {"HSE06": ["0.13: up, filled, 65% on Se, 34% on In", "0.39: up, filled, 50% on Se, 35% on In, 15% on Ta", "0.48: up, filled, 44% on In, 29% on Se, 27% on Ta", "0.74: up, filled, 39% on In, 33% on Ta, 28% on Se", "0.88: up, filled, 57% on Ta, 23% on Se, 20% on In", "1.35: up, filled, 57% on Ta, 23% on Se, 20% on In", "0.13: down, filled, 65% on Se, 35% on In", "0.51: down, filled, 52% on Se, 45% on In", "0.74: down, filled, 49% on In, 29% on Se, 22% on Ta", "1.13: down, filled, 47% on In, 29% on Se, 23% on Ta"], "r²SCAN+rVV10 with spin–orbit coupling": ["0.13 (×2): filled", "0.38: filled", "0.47: filled", "0.53: filled", "0.68: filled", "0.79: filled", "0.94: filled", "1.11: filled", "1.44: filled"]}, "charge_correction_eV": 0.66, "nearest_atoms": ["In -1.24 0.76 2.09", "Ta 1.22 -0.81 2.74", "In -1.77 1.06 -0.99", "Se -1.86 3.46 2.66", "Se -3.90 -0.03 2.65", "In 1.77 1.33 1.07", "Se 2.16 -3.32 2.93", "Se 3.80 -0.05 2.70", "In -0.16 -2.10 0.79", "In 4.03 -2.32 1.36", "In -3.91 4.62 1.48", "In -5.91 1.18 1.47", "Se -1.89 -3.42 2.44", "In -3.98 -2.28 1.31", "In 0.05 4.71 1.38", "Se 2.11 3.57 2.54"], "next_states_found": [{"higher_by_eV": {"HSE06": 0.01}, "net_spin_μB": 2, "structure": "One In lies 0.73 Å outwards and 0.84 Å sideways from a site of In, with 2 Se at 2.83 Å, 1 Ta at 2.96 Å and 3 In at 3.10 and 3.32 (×2) Å. One Ta lies 0.27 Å outwards and 1.38 Å sideways from a site of Se, with 2 Se at 2.73 Å and 4 In at 2.74 (×2), 2.96 and 3.62 Å. Those two sites are 2.65 Å apart. The sheet bends by 0.2 Å across the cell."}, {"higher_by_eV": {"HSE06": 0.4}, "net_spin_μB": 4, "structure": "One Ta lies 2.52 Å from the sheet's middle plane, in a hollow, with 2 Se at 2.70 Å and 4 In at 2.74 (×2), 3.03 and 3.24 Å. A site of Se is empty, and around it In–In is 3.17 (×2) and 4.55 Å, against 4.04 Å in the perfect sheet. Of the host's atoms, these have drawn together: In–In from 4.04 to 3.17 Å and In–In from 4.04 to 3.18 Å. Of the host's atoms, these have drawn apart: In–Se from 2.65 to 3.14 Å and In–Se from 2.65 to 3.15 Å."}]}], "lowest_neutral_shapes_of_the_search": [{"method": "r²SCAN+rVV10, roughly, in the small cell", "above_the_lowest_eV": 0.0, "net_spin_μB": 1, "structure": "One In lies 0.69 Å outwards and 0.85 Å sideways from a site of In, with 2 Se at 2.84 Å, 3 In at 3.02 and 3.24 (×2) Å and 1 Ta at 3.08 Å. One Ta lies 0.35 Å beyond the sheet's outer plane of atoms, in a hollow, with 2 Se at 2.54 and 2.64 Å and 4 In at 2.76, 2.79, 3.08 and 3.51 Å. A site of Se is empty, and around it In–In is 3.90 Å, against 4.01 Å in the perfect sheet. Those two sites are 2.64 Å apart."}, {"method": "r²SCAN+rVV10, roughly, in the small cell", "above_the_lowest_eV": 0.06, "net_spin_μB": 1, "structure": "One Ta lies 0.43 Å beyond the sheet's outer plane of atoms, in a hollow, with 2 Se at 2.51 and 2.55 Å and 3 In at 2.63, 2.96 and 3.05 Å. A site of Se is empty, and around it In–In is 3.22, 3.32 and 3.47 Å, against 4.01 Å in the perfect sheet. Of the host's atoms, these have drawn together: In–In from 4.01 to 3.22 Å. Of the host's atoms, these have drawn apart: In–Se from 2.64 to 3.21 Å and In–Se from 2.64 to 3.49 Å. The sheet bends by 0.2 Å across the cell."}, {"method": "r²SCAN+rVV10, roughly, in the small cell", "above_the_lowest_eV": 0.33, "net_spin_μB": 3, "structure": "One Ta lies 0.08 Å beyond the sheet's outer plane of atoms, in a hollow, with 2 Se at 2.59 Å and 4 In at 2.75, 2.83, 3.19 and 3.21 Å. A site of Se is empty, and around it In–In is 3.05, 3.15 and 4.24 Å, against 4.01 Å in the perfect sheet. Of the host's atoms, these have drawn together: In–In from 4.01 to 3.05 Å and In–In from 4.01 to 3.15 Å. Of the host's atoms, these have drawn apart: In–Se from 2.64 to 3.40 Å."}], "the_same_neutral_atoms_as_another_defect": {"lower_by_eV": {"HSE06": 1.91, "r²SCAN+rVV10": 1.71}, "method": "HSE06", "net_spin_μB": 1, "structure": "One Ta lies 0.12 Å from the sheet's middle plane, in line with a site of Se along the normal, with 6 In at 2.75 (×3), 2.81 and 2.83 (×2) Å and 1 Se at 2.83 Å. A site of Se is empty, and around it In–In is 3.58, 3.60 and 3.69 Å, against 4.04 Å in the perfect sheet. Of the host's atoms, these have drawn apart: In–In from 2.80 to 3.30 Å and In–In from 2.80 to 3.34 Å."}, "run_times": ["r²SCAN+rVV10 single point in our DFT code (36 atoms): 12 s on 4 vCPUs (AMD EPYC).", "r²SCAN+rVV10 rough relaxations of the search, up to eight in turn, in our DFT code, 25 runs (36 atoms): 106 to 3,894 s each on 4 vCPUs (AMD EPYC 9755).", "relaxations with a learned potential, and not DFT (36 atoms): 7 s on one shared H100.", "r²SCAN+rVV10 single point in our DFT code, 6 runs (144 atoms): 79 to 459 s each on 16 vCPUs (AMD EPYC, AMD EPYC 9755).", "r²SCAN+rVV10 relaxation in our DFT code, 13 runs (144 atoms): 351 to 2,712 s each on 16 vCPUs (AMD EPYC 9755).", "r²SCAN+rVV10 relaxation in our DFT code, in which at least one calculation stopped for want of memory, 8 runs (144 atoms): 691 to 1,700 s each on 16 vCPUs (AMD EPYC 9755).", "r²SCAN+rVV10 relaxation in our DFT code, 8 runs (144 atoms): 21 to 39 s each on one H100.", "HSE06 single point in our DFT code (144 atoms): 15 s on one H200.", "HSE06 relaxation in our DFT code, 20 runs (144 atoms): 18 to 63 s each on one H100.", "r²SCAN+rVV10 search for a lower electronic state in our DFT code, 7 runs (144 atoms): 1,006 to 1,403 s each on 16 vCPUs (AMD EPYC 9755).", "HSE06 search for a lower electronic state in our DFT code, 8 runs (144 atoms): 62 to 79 s each on one H100.", "screened hybrid single point in our DFT code (144 atoms): 53 s on one H200.", "screened hybrid single point with a search for a lower electronic state in our DFT code, 4 runs (144 atoms): 209 to 296 s each on one H100.", "rev-vdW-DF2 single point in our DFT code (144 atoms): 48 s on 16 vCPUs (AMD EPYC).", "rev-vdW-DF2 relaxation with a search for a lower electronic state in our DFT code, 4 runs (144 atoms): 614 to 2,242 s each on 16 vCPUs (AMD EPYC 9755, Intel Xeon 6975P-C).", "r²SCAN+rVV10 spin–orbit single point in our DFT code (144 atoms): 18 s on one H200.", "r²SCAN+rVV10 spin–orbit single point with a search for a lower electronic state in our DFT code, 4 runs (144 atoms): 67 to 95 s each on one H100.", "r²SCAN+rVV10 search for a lower electronic state in our DFT code, in which at least one calculation stopped for want of memory (144 atoms): 671 s on 16 vCPUs (AMD EPYC 9755).", "r²SCAN+rVV10 search for a lower electronic state in our DFT code (144 atoms): 32 s on one H100."]}